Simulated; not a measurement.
{"formula": "Pb2WO5", "space_group": "C2/m", "property": "dielectric response", "method": {"name": "r²SCAN perturbation theory, at 0 K", "program": "dft", "known_error": "In our tests of r²SCAN on salts of Pb or Bi, without spin–orbit coupling, the static permittivity was typically 17% from the measured one and up to 68% (12 crystals), and no electronic permittivity under 10 was compared with a measurement."}, "notes": ["The indices and the reflectance, at normal incidence, hold well below the gap and above the vibrations, and the polarisability is by Clausius and Mossotti's relation. A single permittivity is a mean over directions, and the single index and the reflectance follow from the mean electronic permittivity. The principal indices are listed lowest first, and the birefringence is their spread.", "Tensors have x along a and y in the plane of a and b, and a Born tensor is that of the atom at its site's listed position, with a row for each direction of the field. An element's sites are numbered in the structure's order.", "The listed frequencies are harmonic, at Γ and transverse, with each degenerate set given once. Stability away from Γ wasn't calculated.", "The remaining notes are on the crystal's structure and ground state.", "In a wide-gap oxide of Ti, V, Nb, Ta, Mo or W, the gap in r²SCAN is typically 0 to 15% below the measured edge of absorption, by our tests.", "With spin–orbit coupling a gap in r²SCAN is usually too narrow, so it needn't be nearer the real one than the gap without."], "values": {"static_permittivity": 18.0, "electronic_permittivity": 4.2, "ionic_permittivity": 13.8, "refractive_index": 2.05, "principal_refractive_indices": [2.004, 2.027, 2.114], "birefringence": 0.111, "reflectance_below_the_gap": 0.118, "electronic_polarisability_Å3_per_formula_unit": 17.4, "static_permittivity_tensor": [[16.6, 0, -3.2], [0, 24.4, 0], [-3.2, 0, 12.9]], "electronic_permittivity_tensor": [[4.17, 0, -0.22], [0, 4.11, 0], [-0.22, 0, 4.32]], "born_charges_e": [{"site": "Pb1", "mean": 3.34, "tensor": [[3.51, 0, -0.33], [0, 3.64, 0], [-0.66, 0, 2.88]]}, {"site": "Pb2", "mean": 3.04, "tensor": [[3.18, 0, -0.05], [0, 2.87, 0], [-0.25, 0, 3.06]]}, {"site": "W", "mean": 4.0, "tensor": [[4.02, 0, -0.56], [0, 3.44, 0], [0.47, 0, 4.54]]}, {"site": "O1", "mean": -2.65, "tensor": [[-2.08, 0, -0.01], [0, -3.21, 0], [-0.08, 0, -2.65]]}, {"site": "O2", "mean": -1.94, "tensor": [[-4.01, 0, -0.49], [0, -1.03, 0], [-0.64, 0, -0.78]]}, {"site": "O3", "mean": -2.08, "tensor": [[-1.0, 0, 0.15], [0, -1.03, 0], [0.03, 0, -4.21]]}, {"site": "O4", "mean": -1.86, "tensor": [[-1.81, -1.07, 0.64], [-0.96, -2.34, 0.57], [0.56, 0.77, -1.43]]}], "infrared_active_frequencies_cm-1": [47, 64, 67, 71, 77, 89, 100, 135, 135, 263, 291, 298, 303, 312, 316, 388, 411, 803, 811, 813, 945], "permittivity_that_each_adds": [5.32, 1.87, 0.0, 0.26, 1.12, 1.96, 0.06, 0.17, 0.13, 0.47, 0.09, 0.28, 0.24, 0.15, 0.36, 0.4, 0.28, 0.24, 0.15, 0.24, 0.0], "other_optical_frequencies_cm-1": [33, 38, 46, 55, 67, 74, 86, 89, 105, 111, 131, 147, 281, 297, 317, 318, 324, 345, 346, 473, 783, 811, 816, 946], "highest_polar_longitudinal_frequency_cm-1": 946}, "measured": ["The measured highest zone-centre phonon that isn't an LO mode is 923 cm⁻¹, by Raman and infrared spectroscopy, on a powder (Jantz et al., Zeitschrift für anorganische und allgemeine Chemie, 2017).", "A measured frequency includes anharmonicity, which a harmonic one leaves out, and a mode that the measurement doesn't see can lie higher.", "Measured on Pb2WO5 (phase not stated): static permittivity 16.4 (ceramic, microwave frequency)."], "structure": {"cell": {"a": 14.28, "b": 5.835, "c": 7.381, "beta": 113.32}, "sites": [["Pb", "4i", 0.0111, 0, 0.253], ["Pb", "4i", 0.3649, 0, 0.8864], ["W", "4i", 0.3315, 0, 0.3396], ["O", "4g", 0, 0.2471, 0], ["O", "4i", 0.2008, 0, 0.304], ["O", "4i", 0.411, 0, 0.599], ["O", "8j", 0.1446, 0.2568, 0.7801]], "relaxed_in": "r²SCAN", "starting_structure": "a calculated one from the Materials Project"}, "ground_state": {"method": "r²SCAN", "program": "dft", "energy_above_hull_meV_per_atom": 5, "magnetic_order": "none"}, "notes_on_the_results": {"notes": ["Of the 13.8 that the ions add to the mean permittivity, 5.32 comes from the vibration at 47 cm⁻¹ (kinetic energy 44% W, 36% Pb and 21% O), 1.96 from that at 89 cm⁻¹ (69% Pb and 23% W) and 1.87 from that at 64 cm⁻¹ (66% Pb and 25% W). The polar vibrations' mean frequency, weighted by what each adds and taken over inverse squares, is 64 cm⁻¹.", "The lowest optical vibration's kinetic energy is 50% Pb and 41% O, and the highest one's 100% O.", "The structure's symmetry forbids piezoelectricity."]}, "run_times": {"this_property": ["r²SCAN DFPT Γ-point phonons, permittivity and Born charges with their ground state (16 atoms, 36 k-points, further k-points of its own for the field's response): 46 s on 16 vCPUs (AMD EPYC).", "r²SCAN DFPT Γ-point phonons with their ground state (16 atoms, 135 k-points): 68 s on 16 vCPUs (AMD EPYC).", "Together these used 30 vCPU-minutes."]}}